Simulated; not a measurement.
{"formula": "RbYS2", "space_group": "R-3m", "property": "point defect", "of": {"defect": "Y on Rb's site"}, "method": {"name": "HSE06 supercell at one k-point, with the atoms held where r²SCAN+rVV10 left them after a search in PBEsol, and corrected for its size", "program": "VASP 6.6.1, with our DFT code for the band gap and the permittivities, and pydefect 0.10.1 for the correction"}, "notes": ["Charges from +2 to 0 were calculated, in a supercell of 48 atoms whose images lie 11.4 Å apart. There, at one mean-value k-point, away from Γ, VASP relaxed nine defect structures with PBEsol, and then, with r²SCAN+rVV10, the best at each charge that the defect held. A relaxation stops, often at its first step in the second functional, once it is predicted to gain under 4 meV more in the first or 8 meV in the second, and that gain is counted. One that runs out of steps may have up to 50 meV left. The size correction (after Kumagai and Oba) uses a static permittivity of 7.2 to 12.4 by axis.", "Only the nearest neighbours are listed, so longer bonds may be left out.", "The remaining notes are on the crystal's structure and ground state.", "The gap in r²SCAN+rVV10 is typically 20 to 30% too narrow, by our tests."], "caution": "Some of these results are doubtful; see the notes after them.", "structure": {"cell": {"a": 4.046, "c": 22.828}, "sites": [["Rb", "3a", 0, 0, 0], ["Y", "3b", 0, 0, 0.5], ["S", "6c", 0, 0, 0.2313]], "relaxed_in": "r²SCAN+rVV10", "starting_structure": "a measured one from the Crystallography Open Database"}, "values": {"host_band_gap_eV": 3.27, "stable_charges": [2, 1, 0], "further_charges_may_be_stable": true, "transition_levels": [{"charges": "+2/+1", "above_valence_band_eV": 2.84, "below_conduction_band_eV": 0.42}, {"charges": "+1/0", "above_valence_band_eV": null, "below_conduction_band_eV": null}]}, "ground_state": {"method": "r²SCAN+rVV10", "program": "our DFT code", "energy_above_hull_meV_per_atom": 0, "magnetic_order": "none"}, "notes_on_the_results": {"notes": ["VASP then ran HSE06 on three of the defect's structures and on the perfect cell, with the atoms held. Those are the states that were stable in r²SCAN or might become so, and the hybrid hasn't tested any other charge. The valence-band top is the perfect cell's highest level, moved by r²SCAN's step from its k-point to the true top, and the gap of 3.3 eV is HSE06's by our DFT code.", "As the Fermi level rises through the gap, the defect's charge goes from +2 to +1, then 0. (+2/+1) lies 2.84 eV above the valence-band top and 0.42 eV below the conduction-band bottom. (+1/0) isn't settled: at a charge of 0, a further electron may well be held like the one before it, but this method can't show by how much. It isn't known whether the defect can turn negative.", "Counting from the valence-band top, the study from r²SCAN+rVV10's energies, in the same gap, has (+2/+1) at 2.59 eV; (+1/0) not settled. That study's energy at a charge of +1 isn't plain r²SCAN's, whose self-interaction tends to spread a carrier. The trapped electron's energy is taken from its orbital, as calculated in the same structure without that carrier.", "At a charge of +2, it has 6 S at 2.91 to 2.94 Å, where Rb had 6 S at 3.30 Å. At a charge of +1, with one unpaired electron and 58% of the atoms' spin on one Y, it has 6 S at 2.92 to 3.06 Å, where Rb had 6 S at 3.30 Å.", "With self-interaction taken out, the study in r²SCAN traps an electron 0.67 eV from the conduction-band bottom, at a charge of +1. Methods can differ by half an eV or more on such a carrier, even on one structure.", "HSE06 often makes so wide a gap too narrow, by a few tenths of an eV or, in the widest, by over 2 eV, so levels may lie further from one edge or both than is given, and one just inside the true gap may be missed."], "on_the_method": {"known_error": "This sort of defect wasn't checked systematically, but donors' levels deeper than 0.1 eV were 0.3 eV from measured ones on average, and anion vacancies' 0.5 eV."}}, "run_times": {"this_property": ["Our DFT code, r²SCAN single point, 2 runs (4 atoms): 4 s (100 k-points) and 6 s (392 k-points) on 4 vCPUs (AMD EPYC).", "Our DFT code, r²SCAN single point with band energies, 2 runs (4 atoms, 100 k-points): 4 s (bands at 8 k-points) and 6 s (bands at 68 k-points) on 4 vCPUs (AMD EPYC).", "Our DFT code, HSE06 single point (4 atoms, 100 k-points): 10 s on 16 vCPUs (AMD EPYC).", "Our DFT code, r²SCAN single point with band energies (4 atoms, 196 k-points, bands at 4 k-points): 5 s on 4 vCPUs (AMD EPYC).", "Our DFT code, r²SCAN DFPT Γ-point phonons, permittivity and Born charges with their ground state (4 atoms, 100 k-points, further k-points of its own for the field's response): 23 s on 4 vCPUs (AMD EPYC).", "pydefect, finite-size charge corrections, 15 runs: 2 to 3 s each on 4 vCPUs (AMD EPYC), summing to 33 s.", "Its runs, timed or not, include those on the perfect crystal, and the semilocal search for the defect's structures."]}}